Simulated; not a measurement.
{"formula": "LaPd3Au9", "space_group": "C2/m", "property": "Mössbauer parameters", "of": {"nucleus": "197Au"}, "method": {"name": "r²SCAN", "program": "dft", "known_error": "Those of linear gold(I) were 11 to 38% too small, and those of square-planar gold(III) up to 1.9 mm/s off, most of all where the measured one is near zero."}, "notes": ["Spin–orbit coupling is left out, which can move the gradients at and beside Au. In our tests it moved some heavy elements' by next to nothing, and Bi's in Bi₂Se₃ by over half.", "Where the asymmetry is near 1, the signs and Vzz's axis say little."], "structure": {"cell": {"a": 5.658, "b": 13.028, "c": 7.104, "beta": 112.37}, "sites": [["La", "2a", 0, 0, 0], ["Pd", "2c", 0, 0, 0.5], ["Pd", "4e", 0.25, 0.25, 0], ["Au", "2d", 0, 0.5, 0.5], ["Au", "8j", 0.1087, 0.3909, 0.2155], ["Au", "8j", 0.1556, 0.1729, 0.3389]], "relaxed_in": "r²SCAN", "starting_structure": "a calculated one from the Alexandria database"}, "values": {"sites": {"Au1": {"isomer_shift_mm_per_s": null, "quadrupole_splitting_mm_per_s": -2.18, "Vzz_1e21_V_per_m2": -19.3, "asymmetry": 0.62, "Vzz_axis": "at 41° to its shortest bond (to Au)"}, "Au2": {"isomer_shift_mm_per_s": null, "quadrupole_splitting_mm_per_s": -2.47, "Vzz_1e21_V_per_m2": -23.2, "asymmetry": 0.17, "Vzz_axis": "at 32° to its shortest bond (to Pd)"}, "Au3": {"isomer_shift_mm_per_s": null, "quadrupole_splitting_mm_per_s": 2.03, "Vzz_1e21_V_per_m2": 17.0, "asymmetry": 0.89, "Vzz_axis": "towards a neighbouring Au"}}}, "ground_state": {"method": "r²SCAN", "program": "dft", "energy_above_hull_meV_per_atom": 19, "magnetic_order": "none"}, "notes_on_the_results": {"notes": ["The parameters are for atoms at rest. Velocities are for the γ ray of 77.3 keV. The splitting has the sign of eQVzz, for the ground level's tabulated quadrupole moment Q of +547 mb (Stone, IAEA, INDC(NDS)-0833, 2021). A site's number counts its element's sites in the structure's order.", "At Au1 the isomer shift comes out as +0.77 mm/s.", "At Au2 the isomer shift comes out as +1.37 mm/s.", "At Au3 the isomer shift comes out as +1.28 mm/s.", "By Löwdin's projections in the DFT code, Au1's d orbitals hold 9.72 electrons, and dxy + dx²−y² − (dxz + dyz)/2 − dz² is +0.02, with z along the axis of Vzz; Au2's d orbitals hold 9.73 electrons, and dxy + dx²−y² − (dxz + dyz)/2 − dz² is +0.03, with z along the axis of Vzz; Au3's d orbitals hold 9.75 electrons, and dxy + dx²−y² − (dxz + dyz)/2 − dz² is +0.03, with z along the axis of Vzz. These counts move charge from anions to cations, so they compare only between sites with like neighbours, and to about 0.03 electron. A positive imbalance makes Vzz more positive, but uneven p orbitals, which aren't counted, often outweigh it.", "The isomer shift is against a source in Pt, from the density at the nucleus by a straight line that is fitted to the measured shifts of 12 sites. It misses those by nearly a fifth of their range, so the shift isn't given as a value."]}, "run_times": {"this_property": ["r²SCAN single point with electric field gradients (13 atoms, 864 k-points): 2.0 min on 16 vCPUs (Intel Xeon).", "r²SCAN single point with electric field gradients on a coarser k-mesh as a check (13 atoms, 420 k-points): 95 s on 4 vCPUs (Intel Xeon).", "r²SCAN single point (13 atoms, 420 k-points): 45 s on 16 vCPUs (Intel Xeon).", "Together these used 50 vCPU-minutes."]}}